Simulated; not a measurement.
{"formula": "K2Tl2CrCl6", "space_group": "C2/m", "property": "magnetic ground state among collinear orders", "method": {"name": "r²SCAN+U+rVV10 (U = 1 eV on Cr)", "program": "dft", "known_error": "On oxides and halides with a U in our tests, it told rightly whether a magnet has a net moment or is an antiferromagnet in 158 of 184, missed measured ordered moments by 0.3 μB on average, and gave an order to 10 of 11 that really have none. Its competing phases and elements may have used any of our builds. Put on one zero, their energies agreed within 0.13 meV per atom in nine of ten, but about one magnetic run in fifty ended in another state."}, "notes": ["The moments are spins alone, and a site's is that within a sphere whose radius is about 0.4 of its atom's shortest bond.", "The values with spin–orbit coupling rest on a further run, with no atom moved and the spins started along c. All the others leave it out.", "In our tests on five chlorides and bromides, the gap in r²SCAN with a U was up to 1.5 eV too narrow."], "caution": "Some of these results are doubtful; see the notes after them.", "structure": {"cell": {"a": 7.668, "b": 12.214, "c": 7.417, "beta": 108.34}, "sites": [["K", "4g", 0, 0.345, 0], ["Tl", "4h", 0, 0.1817, 0.5], ["Cr", "2a", 0, 0, 0], ["Cl", "4i", 0.2144, 0, 0.7398], ["Cl", "8j", 0.1985, 0.1386, 0.1939]], "relaxed_in": "r²SCAN+U+rVV10 (U = 1 eV on Cr)", "starting_structure": "a calculated one from the Alexandria database"}, "values": {"magnetic_order": "ferromagnetic", "kind_of_order_is_decided_in_this_method": false, "net_moment_μB_per_formula_unit": 4.0, "magnetisation_T": 0.14, "site_moments_μB": {"Cr": 3.48}, "with_spin_orbit": {"sizes_of_spin_moments_μB": {"Cr": 3.47}, "net_spin_moment_μB_per_formula_unit": 4.0}, "without_it_on_the_same_k_points": {"sizes_of_spin_moments_μB": {"Cr": 3.48}, "net_spin_moment_μB_per_formula_unit": 4.0}, "list_of_orders": [{"order": "spins opposed in all of the Cr–Cr pairs at 7.21 Å and all at 7.42 Å", "energy_meV_per_magnetic_atom": -0.1}, {"order": "spins opposed in half of the Cr–Cr pairs at 7.21 Å and all at 7.42 Å", "energy_meV_per_magnetic_atom": 0.0}, {"order": "spins opposed in half of the Cr–Cr pairs at 7.21 Å and none at 7.42 Å", "energy_meV_per_magnetic_atom": 0.0}, {"order": "spins opposed in none of the Cr–Cr pairs at 7.21 Å and all at 7.42 Å", "energy_meV_per_magnetic_atom": 0.0}, {"order": "parallel spins", "energy_meV_per_magnetic_atom": 0}]}, "ground_state": {"method": "r²SCAN+U+rVV10", "program": "dft", "energy_above_hull_meV_per_atom": 56}, "notes_on_the_results": {"notes": ["By their coarse meshes of k-points, the list's energies can be several meV off.", "The magnetic order is undecided, since the lowest states are too close to rank with confidence. One of them has opposed spins and no net moment, and the values are for another. The spins lie 7.2 Å or more apart and hardly couple, so they would be paramagnetic at all but the lowest temperatures.", "No state is clearly lower than this one, of those found from six collinear starts. The list's distances and energies, per Cr, are from rougher runs with fewer k-points, on the structure relaxed from parallel spins. With the full k-points, and relaxed only where that promised a gain, the best other state lies 0.1 meV per Cr lower. That is so slight that parallel spins are shown by convention. The gap depends on the order: in r²SCAN+U+rVV10 and on the same k-points, another state, with opposed spins and no net moment, has a gap that is 0.14 eV wider. The list leaves out further states, from +0.2 up.", "The electrons with a U may settle in several states, and this is the lowest that a search found in this cell."]}}